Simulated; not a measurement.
{"formula": "K3IrO4", "space_group": "I4/mmm", "property": "band gap", "method": {"name": "HSE06, without phonons or spin–orbit coupling", "program": "Our DFT code (and our DFT code for the ground state's spin–orbit coupling)", "known_error": "In our one test on a magnet of a 4d or 5d metal HSE06's gap was about 2 eV wider than the measured one, and in 44 magnetic insulators of 3d metals it missed by 0.7 eV on average."}, "notes": ["The least direct gap is taken within one spin.", "Spin–orbit coupling, which is left out, may change this gap.", "An atomic sphere holds only a third to three quarters of a 4d or 5d ion's spin.", "Coordinates of k are in the reciprocal axes of the conventional cell.", "The remaining notes are on the crystal's structure and ground state.", "The magnetic orders were compared without spin–orbit coupling, which is strong on Ir, and can change which is lowest.", "r²SCAN can choose the wrong magnetic order, or give one to a crystal that really has none."], "caution": "Some of these results are doubtful; see the notes after them.", "structure": {"cell": {"a": 6.299, "c": 7.078}, "sites": [["K", "2a", 0, 0, 0], ["K", "4d", 0, 0.5, 0.25], ["Ir", "2b", 0, 0, 0.5], ["O", "8h", 0.2924, 0.2924, 0]], "relaxed_in": "r²SCAN", "starting_structure": "a calculated one from the Alexandria database"}, "values": {"band_gap_eV": 1.5, "gap_type": "indirect", "valence_top_at": "zone-boundary point k = (0.5, 0.5, 0)", "conduction_bottom_at": "zone-boundary point k = (0, 0, 1)", "least_direct_gap_eV": 1.57, "least_direct_gap_at": "zone-boundary point k = (0, 0, 1)", "band_gap_with_spin_orbit_eV": null, "sizes_of_the_largest_moments_within_atomic_spheres_μB": {"Ir": 0.69, "O": 0.22}}, "ground_state": {"method": "r²SCAN", "program": "Our DFT code, and our DFT code for spin–orbit coupling, in r²SCAN's locally collinear form", "energy_above_hull_meV_per_atom": 0, "band_gap_eV": 0.28, "band_gap_with_spin_orbit_eV": 0.28, "magnetic_order": "ferromagnetic", "kind_of_order_is_decided_in_this_method": false}, "repeats": [{"of": "relaxation and ground state", "report": ["Where the record gives no value, any figure that this repeat has for it isn't a value either.", "VASP relaxed K₃IrO₄ again in r²SCAN, from our DFT code's structure but with its own starting spins, with VASP's own PAW files and energies of the elements. Our DFT code's values are in brackets.", "It has space group I4/mmm, with a = 6.297 Å (6.299 Å), c = 7.077 Å (7.078 Å), and no atom shifted by more than 0.002 Å within the cell.", "Formation energy: −1.400 eV per atom (−1.390).", "Volume: 17.54 Å³ per atom (17.55).", "Gap in HSE06: 1.51 eV (1.50).", "Gap in r²SCAN: 0.29 eV (0.28).", "Net moment: 2.00 μB per formula unit (2.00).", "Largest site moment: 0.67 μB (0.66).", "Magnetism: undecided, since the lowest states are too close to rank with confidence. One has opposed spins and no net moment, and the results here are for another, which is ferromagnetic, with a net moment of 2.00 μB per formula unit (μ₀M = 0.166 T). The moments within atomic spheres, whose radii are about 0.4 of each atom's shortest bond and so grow with it, are Ir 0.67, O 0.22 μB.", "No state is clearly lower than this one, of those found from eight collinear starts. On the structure relaxed from parallel spins, rougher runs with fewer k-points give the states these energies in meV per Ir, by the share of Ir–Ir pairs that are opposed: parallel, 0; half at 5.69 Å, all at 6.30 Å and all at 7.08 Å, +1.0; half at 5.69 Å, half at 6.30 Å and none at 7.08 Å, +1.3; half at 5.69 Å, all at 6.30 Å and none at 7.08 Å, +1.6; all at 5.69 Å, none at 6.30 Å and none at 7.08 Å, +11.2. With the full k-points, and relaxed only where that promised a gain, the best other state lies 0.7 meV per Ir lower. That is within these runs' error, and here parallel spins are shown. The gap depends on the order: in r²SCAN and on the same k-points, the other state, with opposed spins and no net moment, has a gap that is 0.22 eV wider. The list leaves out further states, from +2.8 up.", "For the gap, VASP ran HSE06 on a coarse k-mesh. Its gap is corrected by the change in our DFT code's from that mesh to the ground state's, which is under 0.01 eV."], "run_times": {"this_calculation": ["The learned potential PET-OMat, finite-difference Hessian to precondition DFT's relaxation (8 atoms): 13 s on 4 vCPUs (AMD EPYC).", "Our DFT code, HSE06 single point with band energies (8 atoms, 16 k-points, bands at 2 k-points, spin-polarised): 6 s on 16 vCPUs (AMD EPYC)."]}}, {"of": "a hybrid functional", "report": ["Where the record gives no value, any figure that this repeat has for it isn't a value either.", "VASP repeated HSE06 on the ground state's structure, at the same band edges, and found a gap of 1.51 eV. It ran on a coarse k-mesh. Its gap is corrected by the change in our DFT code's from that mesh to a finer one, which is under 0.01 eV and is included in that figure.", "Moments in HSE06: Ir 0.70 (0.66 before), O 0.22 (0.22 before) μB, with a net moment of 2.00 μB per formula unit."], "run_times": {"this_calculation": ["Our DFT code, HSE06 single point with band energies (8 atoms, 16 k-points, bands at 2 k-points, spin-polarised): 6 s on 16 vCPUs (AMD EPYC)."]}}], "notes_on_the_results": {"notes": ["Both edges belong to the majority spin.", "HSE06 can hold up moments and open a false gap in a compound of a 4d or 5d metal that is really a metal, as many ruthenates and molybdates are.", "HSE06 with spin–orbit coupling isn't set up here for magnets. The change that the coupling makes in r²SCAN would leave a gap of 1.47 eV, but what it does to this partly filled shell there needn't hold in HSE06.", "The remaining notes are on the crystal's structure and ground state.", "The magnetic order is undecided, since the lowest states are too close to rank with confidence.", "The gap depends on the order: in r²SCAN and on the same k-points, another state, with opposed spins and no net moment, has a gap that is 0.19 eV wider.", "The two runs' gaps are 0.28 eV with the coupling and 0.31 eV without it. The gap with the coupling is given as it stands, so its difference from the ground state's own gap includes the change of PAW data.", "With spin–orbit coupling, Ir's spin density can point many ways within each atom, and r²SCAN has no unique form for that. The run with it takes the locally collinear form, which follows the spin's direction at each point. The gap and Ir's spin can depend strongly on that choice, and on the code. The projected form, which is our DFT code's default and takes only the spin along one axis, tends to give narrower gaps, and the multicollinear form wider ones. None is known to be the most accurate."]}, "run_times": {"this_property": ["Our DFT code, HSE06 single point with band energies (8 atoms, 75 k-points, bands at 4 k-points, spin-polarised): 22 s on 16 vCPUs (AMD EPYC).", "Our DFT code, HSE06 single point with band energies (8 atoms, 75 k-points, bands at 3 k-points, spin-polarised): 13 s on 16 vCPUs (AMD EPYC).", "Together these used 9.3 vCPU-minutes."]}}